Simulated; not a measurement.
{"formula": "C36H12F4N4", "space_group": "P-1", "property": "relaxed structure and formation energy", "method": {"name": "r²SCAN+rVV10", "program": "dft", "known_error": "On molecular and organic crystals with hydrogen in our tests, none with a Hubbard U, it put 14 formation energies 0.1 eV per atom below their measured enthalpies, and made volumes 5% too small, on average. Its competing phases and elements may have used any of our builds. Put on one zero, their energies agreed within 0.13 meV per atom in nine of ten, but about one magnetic run in fifty ended in another state."}, "notes": ["DFT took every step of the relaxation. No distortion of lower symmetry was looked for, except any that an order of spins or orbitals brings, so the crystal may be unstable against one.", "The hull is built from a list of measured and predicted phases of these elements, in the same method. Most of those were relaxed by a learned potential and then loosely by DFT, which in a few left the potential's cell as it was.", "The formation energy leaves out zero-point energy, which matters with so much hydrogen.", "The cohesive energy is relative to free atoms, and not to free molecules.", "An organic compound can lie far above the hull and still keep, since its bonds change only over high barriers.", "The groups are judged by their atoms' distances, and leave out bonds to metals.", "A label such as C1 counts that element's sites, in the structure's order.", "The formation energy is relative to graphite, H₂ molecules, N₂ molecules and F₂ molecules.", "Our list of phases has no other structure of this formula, so none was compared."], "caution": "Some of these results are doubtful; see the notes after them.", "structure": {"cell": {"a": 6.888, "b": 8.556, "c": 11.21, "alpha": 109.78, "beta": 105.17, "gamma": 90.19}, "sites": [["C", "2i", 0.0223, 0.1942, 0.2511], ["C", "2i", 0.0432, 0.1184, 0.4448], ["C", "2i", 0.0596, 0.0407, 0.6388], ["C", "2i", 0.0765, 0.9603, 0.8296], ["C", "2i", 0.0868, 0.2366, 0.3896], ["C", "2i", 0.1029, 0.1588, 0.5835], ["C", "2i", 0.1193, 0.0816, 0.7775], ["C", "2i", 0.1944, 0.3932, 0.4756], ["C", "2i", 0.2078, 0.3174, 0.6673], ["C", "2i", 0.221, 0.2417, 0.8589], ["C", "2i", 0.2531, 0.4323, 0.6095], ["C", "2i", 0.2643, 0.3555, 0.8053], ["C", "2i", 0.2848, 0.8073, 0.1238], ["C", "2i", 0.3971, 0.8506, 0.4087], ["C", "2i", 0.3963, 0.9522, 0.2257], ["C", "2i", 0.445, 0.0766, 0.1781], ["C", "2i", 0.4458, 0.8752, 0.5398], ["C", "2i", 0.4476, 0.9746, 0.3599], ["H", "2i", 0.0511, 0.2854, 0.2084], ["H", "2i", 0.1261, 0.9909, 0.9357], ["H", "2i", 0.2279, 0.482, 0.4322], ["H", "2i", 0.2652, 0.2729, 0.965], ["H", "2i", 0.334, 0.5524, 0.6747], ["H", "2i", 0.3412, 0.4776, 0.8689], ["N", "2i", 0.1901, 0.6961, 0.0346], ["N", "2i", 0.4801, 0.1735, 0.1332], ["F", "2i", 0.2977, 0.7058, 0.3238], ["F", "2i", 0.39, 0.7527, 0.5754]], "relaxed_in": "r²SCAN+rVV10", "before_relaxation": {"source": "a measured one from the Crystallography Open Database", "space_group": "P-1", "cell": {"a": 7.004, "b": 8.631, "c": 11.318, "alpha": 109.5, "beta": 104.79, "gamma": 90.13}, "sites": [["C", "2i", 0.0242, 0.1935, 0.2531], ["C", "2i", 0.0436, 0.1179, 0.4452], ["C", "2i", 0.0576, 0.0393, 0.6377], ["C", "2i", 0.0718, 0.9576, 0.826], ["C", "2i", 0.0869, 0.2352, 0.3904], ["C", "2i", 0.1014, 0.1576, 0.5827], ["C", "2i", 0.1148, 0.079, 0.7744], ["C", "2i", 0.1912, 0.3898, 0.4755], ["C", "2i", 0.2025, 0.3133, 0.665], ["C", "2i", 0.2139, 0.2375, 0.8544], ["C", "2i", 0.247, 0.4274, 0.6072], ["C", "2i", 0.2562, 0.3498, 0.8017], ["C", "2i", 0.2942, 0.8077, 0.1282], ["C", "2i", 0.4011, 0.8516, 0.4108], ["C", "2i", 0.4006, 0.954, 0.2302], ["C", "2i", 0.4453, 0.0797, 0.1812], ["C", "2i", 0.4473, 0.8749, 0.5388], ["C", "2i", 0.4496, 0.9757, 0.3611], ["H", "2i", 0.0489, 0.2705, 0.2164], ["H", "2i", 0.1101, 0.9818, 0.9156], ["H", "2i", 0.222, 0.467, 0.4407], ["H", "2i", 0.2505, 0.2651, 0.9445], ["H", "2i", 0.3154, 0.5295, 0.6603], ["H", "2i", 0.3216, 0.4524, 0.8565], ["N", "2i", 0.2066, 0.6979, 0.0407], ["N", "2i", 0.4747, 0.1747, 0.1359], ["F", "2i", 0.3049, 0.7081, 0.3261], ["F", "2i", 0.3937, 0.7533, 0.5754]]}}, "values": {"formation_energy_eV_per_atom": -0.007, "energy_above_hull_meV_per_atom": 357, "cohesive_energy_eV_per_atom": 5.87, "band_gap_eV": 0.52, "gap_is_direct": false, "least_direct_gap_eV": 0.53, "density_g_per_cm3": 1.6, "volume_Å3_per_atom": 10.66, "magnetic_order": "none", "covalent_groups_of_non_metals_per_formula_unit": {"C24H12": 1, "C12F4N4": 1}, "dimensions_of_bonding": 0, "is_polar": false, "nearest_neighbours_Å": {"C–H": 1.08, "C–N": 1.16, "C–F": 1.33, "C–C": 1.36}, "neighbours": {"C1, C4, C8, C10, C11 and C12": "1 H at 1.08 to 1.09 Å and 2 C at 1.37 to 1.42 Å (C–C–C 121 to 122°)", "C2, C3, C5, C6, C7, C9, C15 and C18": "3 C at 1.40 to 1.43 Å", "C13 and C16": "1 N at 1.16 Å and 1 C at 1.42 Å (N–C–C 175 to 177°)", "C14 and C17": "1 F at 1.33 Å and 2 C at 1.36 to 1.43 Å", "H1, H2, H3, H4, H5 and H6": "1 C at 1.08 to 1.09 Å", "N1 and N2": "1 C at 1.16 Å", "F1 and F2": "1 C at 1.33 Å"}, "lowest_mixture_of_other_formulas": [{"formula": "C", "share_of_atoms": 0.643}, {"formula": "NH4HF2", "space_group": "Pmna", "share_of_atoms": 0.191, "formation_energy_eV_per_atom": -1.183, "structure_is_from": "the Materials Project"}, {"formula": "NH4F", "space_group": "P-43m", "share_of_atoms": 0.143, "formation_energy_eV_per_atom": -0.962, "structure_is_from": "our own calculations"}, {"formula": "N2", "space_group": "P4_2/mnm", "share_of_atoms": 0.024, "formation_energy_eV_per_atom": -0.047, "structure_is_from": "the Materials Project"}], "energy_above_that_mixture_meV_per_atom": 357}, "measured": ["Measured at 100 K: a = 7.004 Å, b = 8.631 Å, c = 11.318 Å, α = 109.50°, β = 104.79° and γ = 90.13° (Yoshida et al., Crystal Growth & Design, 2015; COD 4512707). The relaxed volume is 3.8% smaller. In the measured cell, the relaxed fractional coordinates put every atom but H within 0.12 Å of its measured place, and every H within 0.24 Å. A measured place of H is often rough, above all where it was found with X-rays, which hardly see H and put it too near the atom that it is bonded to."], "notes_on_the_results": {"notes": ["With a gap as narrow as this crystal's, r²SCAN+rVV10 can put the wrong valley lowest, as it does in Ge.", "The strongest bonds, judged by their lengths, form separate C₂₄H₁₂ and C₁₂N₄F₄ groups, and the shortest contact between those is H–F at 2.39 Å. Between atoms other than H it is C–F at 3.06 Å.", "Started from a learned potential's guess instead, DFT ends with 42 of the 56 atoms over 0.15 Å from the places that are given, by up to 0.57 Å for N, in a cell that is strained by up to 30%. That is 202 meV higher for all 56 atoms together, though on another k-mesh.", "The NH₄F in the mixture lies 11 meV per atom below a measured form, which is in space group P6_3mc (COD 2107259).", "No moments survive from a start with parallel spins.", "The band gap is indirect, from Γ to the zone-boundary point k = (0, 0.5, 0). The least direct gap lies at the zone-boundary point k = (0, 0.5, 0). Here k is in the reciprocal axes of the conventional cell.", "In our tests on crystals of molecules, so narrow a gap in r²SCAN+rVV10 was typically 25 to 40% narrower than HSE06's, which may itself be too narrow."]}, "run_times": {"relaxation_and_ground_state": ["The learned potential PET-MAD, first guess at the structure, which DFT may not use (56 atoms): 72 s on 4 vCPUs (AMD EPYC).", "r²SCAN+rVV10 single point, 4 runs (56 atoms): from 7 s (16 k-points, spin-polarised) to 18 s (3×3×3 k-mesh, light settings) on 16 vCPUs, summing to 47 s.", "r²SCAN+rVV10 relaxation, 6 runs (56 atoms): from 10 s (36 k-points, 2 steps) to 3.8 min (64 k-points, 15 steps) on 16 vCPUs, summing to 5.9 min.", "r²SCAN+rVV10 single point with band energies, 2 runs (56 atoms, 48 k-points): 23 s (bands at 14 k-points) and 46 s (bands at 154 k-points) on 16 vCPUs (Intel Xeon).", "Together these used 2.2 vCPU-hours."]}}